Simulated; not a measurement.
{"formula": "La2IrCl", "space_group": "R-3m", "property": "electric field gradients and quadrupole couplings", "method": {"name": "r²SCAN+rVV10", "program": "dft", "known_error": "These runs use's own PAW data, which differ from the ground state's."}, "notes": ["The gradients are for atoms at rest. Vzz is the tensor's principal value of largest size. A coupling is the size of eQVzz/h, for the isotope's tabulated quadrupole moment Q (Stone, IAEA, INDC(NDS)-0833, 2021).", "Spin–orbit coupling is left out, which can move the gradients at and beside Ir. In our tests it moved some heavy elements' by next to nothing, and Bi's in Bi₂Se₃ by over half."], "caution": "Some of these results are doubtful; see the notes after them.", "structure": {"cell": {"a": 4.145, "c": 22.517}, "sites": [["La", "6c", 0, 0, 0.2643], ["Ir", "3a", 0, 0, 0], ["Cl", "3b", 0, 0, 0.5]], "relaxed_in": "r²SCAN+rVV10", "starting_structure": "a calculated one from the Alexandria database"}, "values": {"sites": {"La": {"Vzz_1e21_V_per_m2": -0.81, "asymmetry": 0.0, "isotope": "139La", "quadrupole_coupling_size_MHz": 4.05, "highest_NQR_line_MHz": 0.868}, "Ir": {"Vzz_1e21_V_per_m2": -16.8, "asymmetry": 0.0, "Vzz_axis": "along c", "isotope": "191Ir", "quadrupole_coupling_size_MHz": 331, "highest_NQR_line_MHz": 165}, "Cl": {"Vzz_1e21_V_per_m2": -0.2, "asymmetry": 0.0, "isotope": "35Cl", "quadrupole_coupling_size_MHz": 0.392, "highest_NQR_line_MHz": 0.196}}}, "ground_state": {"method": "r²SCAN+rVV10", "program": "dft", "energy_above_hull_meV_per_atom": 0, "magnetic_order": "none"}, "notes_on_the_results": {"notes": ["By Löwdin's projections in the DFT code, Ir's d orbitals hold 8.10 electrons, and dxy + dx²−y² − (dxz + dyz)/2 − dz² is −0.01, with z along the axis of Vzz. These counts move charge from anions to cations, so they compare only between sites with like neighbours, and to about 0.03 electron. A positive imbalance makes Vzz more positive, but uneven p orbitals, which aren't counted, often outweigh it.", "The gradient at Ir is less sure than the known error says.", "At La and Cl, a coarser mesh of k-points may change the gradient by up to a quarter, or by 0.04 × 10²¹ V/m² where it is small."]}, "run_times": {"this_property": ["r²SCAN+rVV10 single point with electric field gradients (4 atoms, 10,584 k-points): 4.1 min on 4 vCPUs (Intel Xeon).", "r²SCAN+rVV10 single point with electric field gradients on a coarser k-mesh as a check (4 atoms, 4,000 k-points): 1.7 min on 4 vCPUs (Intel Xeon).", "r²SCAN+rVV10 single point (4 atoms, 2,048 k-points): 30 s on 4 vCPUs (Intel Xeon).", "Together these used 25 vCPU-minutes."]}}